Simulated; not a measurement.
{"formula": "ZnIn14Sn", "space_group": "P4/mmm", "property": "plasma frequency and Fermi velocity", "method": {"name": "r²SCAN", "program": "The DFT code and BoltzTraP2 26.3.1", "known_error": "In our tests on 28 metals, its plasma frequencies missed the measured ones by 13% in the median and were mostly too high, most of all in the magnets Fe and FeSn, at 1.7 and 2.6 times the measured."}, "notes": ["BoltzTraP2 interpolated the bands from 12996 irreducible k-points. The sums over the Fermi surface are at 300 K, without spin–orbit coupling. The plasma frequency is Drude's, unscreened. All electrons are taken to have one mean free path λ, which isn't calculated. Correlations that make electrons heavier are left out.", "The remaining notes are on the crystal's structure and ground state.", "r²SCAN puts grey tin, the reference for Sn, about 0.1 eV per atom too far below white tin, the metal (against the real difference in Mehl et al., arXiv:2010.07168). So a metal's formation energy can be about 0.1 eV too high for each Sn atom, as our fit to measured intermetallics also finds, with a wide scatter. That changes its energy above the hull only where elemental Sn is a competing phase."], "values": {"plasma_frequency_eV": 8.75, "rms_fermi_velocity_1e5_m_per_s": 13.2, "resistivity_times_mean_free_path_1e-16_ohm_m2": 8.9, "lowest_plasma_frequency_eV": 8.13, "highest_plasma_frequency_eV": 9.05, "resistivity_times_mean_free_path_along_best_axis_1e-16_ohm_m2": 8.35, "resistivity_times_mean_free_path_along_worst_axis_1e-16_ohm_m2": 10.2}, "structure": {"cell": {"a": 6.788, "c": 8.926}, "sites": [["Zn", "1a", 0, 0, 0], ["In", "1b", 0, 0, 0.5], ["In", "1d", 0.5, 0.5, 0.5], ["In", "2e", 0, 0.5, 0.5], ["In", "2f", 0, 0.5, 0], ["In", "8r", 0.2434, 0.2434, 0.2427], ["Sn", "1c", 0.5, 0.5, 0]], "relaxed_in": "r²SCAN", "starting_structure": "a calculated one from the Alexandria database"}, "ground_state": {"method": "r²SCAN", "program": "dft", "energy_above_hull_meV_per_atom": 61, "magnetic_order": "none"}, "notes_on_the_results": {"notes": ["The plasma frequency is 9.05 eV in the ab plane and 8.13 along c, with a root mean square of 8.75. On their own k-mesh, these sums have 0.43 states per eV and atom at the Fermi level.", "The resistivity times λ is 8.35 × 10⁻¹⁶ Ω m² in the ab plane and 10.2 along c, with a harmonic mean of 8.90."]}, "run_times": {"this_property": ["r²SCAN single point with band energies, 28 runs (16 atoms, 96 k-points): from 6 s (bands at 30 k-points) to 3.1 min (bands at 1,444 k-points) on 16 vCPUs, summing to 36 min.", "BoltzTraP2, band interpolation and Boltzmann transport, 6 runs (16 atoms): from 12 s (10 bands, 30 irreducible k-points) to 94 s (15 bands, 2,310 irreducible k-points) on 4 vCPUs (AMD EPYC), summing to 3.6 min.", "BoltzTraP2, band interpolation and Boltzmann transport, 2 runs (16 atoms, 15 bands): 3.8 min (6,300 irreducible k-points) and 16 min (12,996 irreducible k-points) on 32 vCPUs.", "Together these used 21 vCPU-hours."]}}